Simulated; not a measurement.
{"formula": "Ca2FeAsO6", "space_group": "P4mm", "property": "band gap and magnetic moments under pressure", "method": {"name": "r²SCAN+U (U = 2.5 eV on Fe), from cells of slightly less and more volume with the shape and atoms relaxed, at 0 K", "program": "dft", "known_error": "In our tests of r²SCAN on nine mostly stiff crystals without moments, the gap's dE/d ln V was on average 1.0 eV from the measured one and its dE/dP 7 meV per GPa, though a soft crystal's error per GPa can be many times that, and those tests say nothing of a magnet's slopes."}, "notes": ["The remaining notes are on the crystal's structure and ground state.", "In our tests on oxides, the gap in r²SCAN with a U missed measured ones by 0.5 eV on average, and was about as often too wide as too narrow.", "r²SCAN+U can choose the wrong magnetic order, or give one to a crystal that really has none."], "structure": {"cell": {"a": 5.131, "c": 4.551}, "sites": [["Ca", "2c", 0.5, 0, 0], ["Fe", "1a", 0, 0, 0.4586], ["As", "1b", 0.5, 0.5, 0.4426], ["O", "1a", 0, 0, 0.862], ["O", "1b", 0.5, 0.5, 0.8179], ["O", "4d", 0.2627, 0.2627, 0.3371]], "relaxed_in": "r²SCAN+U (U = 2.5 eV on Fe)", "starting_structure": "a calculated one from the Alexandria database"}, "values": {"gap_slope_with_pressure_meV_per_GPa": 30.0, "gap_slope_with_log_volume_eV": -2.43, "least_direct_gap_slope_with_log_volume_eV": -2.52, "log_moment_slope_with_log_volume": 0.14, "hydrostatic_bulk_modulus_GPa": 80.8}, "ground_state": {"method": "r²SCAN+U", "program": "dft", "energy_above_hull_meV_per_atom": 126, "band_gap_eV": 2.68, "magnetic_order": "antiferromagnetic"}, "notes_on_the_results": {"notes": ["With 2% less and more volume (steps of 0.02 in ln V), and the shape and atoms relaxed, in the same magnetic order, the pressure changes by +1.59 and −1.64 GPa, which is a bulk modulus of 80.8 GPa. Each 1% of volume changes a by 0.04% and c by 0.93%.", "The r²SCAN+U gap changes by +50 meV when squeezed and by −48 meV when stretched, so dE/d ln V is −2.43 eV and dE/dP is 30.0 meV per GPa.", "The least direct gap changes by +51 meV when squeezed and by −50 meV when stretched, so its dE/d ln V is −2.52 eV and its dE/dP is 31.2 meV per GPa.", "The integral of the spin density's size, which is 0.48 μB per atom, changes by −0.30% when squeezed and by +0.25% when stretched, so d ln m/d ln V is 0.14."]}, "run_times": {"this_property": ["r²SCAN+U relaxation in a fixed cell, 7 runs (20 atoms, 192 k-points, spin-polarised): from 14 s (3 steps) to 37 s (1 step) on 16 vCPUs, summing to 2.6 min.", "r²SCAN+U single point with band energies, 3 runs (20 atoms, 192 k-points, bands at 26 k-points, spin-polarised): 15 to 16 s each on 16 vCPUs (AMD EPYC), summing to 46 s.", "Together these used 54 vCPU-minutes."]}}